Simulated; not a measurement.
{"formula": "TbScS3", "space_group": "Pnma", "property": "relaxed structure and formation energy", "method": {"name": "r²SCAN", "program": "our DFT code", "known_error": "On compounds of trivalent lanthanides with 4f in the core in our tests, it missed measured volumes by 1.5% and five formation enthalpies by 0.1 eV per atom on average. Its competing phases and elements may have used any of our builds. Put on one zero, their energies agreed within 0.13 meV per atom in nine of ten, but about one magnetic run in fifty ended in another state."}, "notes": ["A learned potential took the relaxation's first steps, and DFT finished it. No distortion of lower symmetry was looked for, except any that an order of spins or orbitals brings, so the crystal may be unstable against one.", "The hull is built from a list of measured and predicted phases of these elements, in the same method. Most of those were relaxed by a learned potential and then loosely by DFT, which in a few left the potential's cell as it was.", "A label such as S1 counts that element's sites, in the structure's order.", "Our list of phases has no other structure of this formula, so none was compared.", "The relaxed crystal is itself among the listed phases, one from the Materials Project.", "Tb is calculated as trivalent, with its 4f electrons held in the core, so their moment and levels are left out. Its PAW file is pslibrary's, regenerated with an added f projector that was set by agreement with VASP.", "Holding 4f in the core leaves false steps in formation energy from one lanthanide to the next. The energy above the hull mostly cancels these steps. A frozen 4f shell overstates the lanthanides' contraction. In our r²SCAN tests against measured cells, insulators' volumes were typically 2% too large with Pr or Nd and 1 to 2% too small with Dy to Tm, against 0.5% too large with Y, La or Lu.", "The gap in r²SCAN is usually too narrow, but the 4f levels that are left out, above all Pr's and Tb's, can really lie inside a wide gap, and make the real one narrower still."], "structure": {"cell": {"a": 7.024, "b": 9.514, "c": 6.389}, "sites": [["Tb", "4c", 0.1002, 0.25, 0.4598], ["Sc", "4a", 0, 0, 0], ["S", "4c", 0.4533, 0.25, 0.6427], ["S", "8d", 0.1849, 0.5697, 0.6764]], "relaxed_in": "r²SCAN", "before_relaxation": {"source": "a calculated one from the Materials Project", "space_group": "Pnma", "cell": {"a": 7.022, "b": 9.528, "c": 6.39}, "sites": [["Tb", "4c", 0.1002, 0.25, 0.4598], ["Sc", "4a", 0, 0, 0], ["S", "4c", 0.453, 0.25, 0.6431], ["S", "8d", 0.1846, 0.5704, 0.6761]]}}, "values": {"formation_energy_eV_per_atom": -2.308, "energy_above_hull_meV_per_atom": 0, "band_gap_eV": 2.13, "gap_is_direct": false, "least_direct_gap_eV": 2.25, "density_g_per_cm3": 4.67, "volume_Å3_per_atom": 21.35, "magnetic_order_without_4f_moments": "none", "dimensions_of_bonding": 3, "is_polar": false, "nearest_neighbours_Å": {"Sc–S": 2.53, "Tb–S": 2.74}, "neighbours": {"Tb": "8 S (6 at 2.74 to 2.91 and 2 at 3.39 Å) [1 more S at 3.98 Å]", "Sc": "6 S (2 at 2.53 and 4 at 2.57 Å) [ScS₆ octahedron]", "S1": "2 Sc at 2.57 Å and 2 Tb at 2.74 Å", "S2": "2 Sc at 2.53 and 2.57 Å and 3 Tb (1 at 2.78, 1 at 2.91 and 1 at 3.39 Å)"}, "shortest_distances_of_other_pairs_Å": {"Tb–Sc": 3.69}, "lowest_mixture_of_other_formulas": [{"formula": "Tb3ScS6", "space_group": "Pnnm", "share_of_atoms": 0.667, "formation_energy_eV_per_atom": -2.363, "structure_is_by_analogy": true}, {"formula": "Sc2S3", "space_group": "Fddd", "share_of_atoms": 0.333, "formation_energy_eV_per_atom": -2.197, "structure_is_from": "the Materials Project"}], "energy_above_that_mixture_meV_per_atom": 0}, "notes_on_the_results": {"notes": ["Through its 8 S, Tb shares faces with 2 Sc, edges with 4 Tb and 4 Sc, and corners with 6 Tb and 2 Sc. Through its 6 S, Sc shares faces with 2 Tb, edges with 4 Tb, and corners with 2 Tb and 6 Sc (Sc–S–Sc 136 to 137°).", "The formation energy is relative to hcp Tb (taken without spin, though weak 5d moments would lower that metal by about 20 meV per atom in r²SCAN with 4f frozen), hcp Sc (ferromagnetic in r²SCAN, unlike the real metal; the moments lower that metal by about 40 meV per Sc atom) and orthorhombic S₈.", "No moments survive from a start with parallel spins.", "The band gap is indirect, from Γ to the zone-boundary point k = (0.5, 0, 0.5). The least direct gap lies at Γ. Here k is in the reciprocal axes of the conventional cell."]}, "run_times": {"relaxation_and_ground_state": ["The learned potential PET-OMat, first guess at the structure, which DFT may not use (20 atoms): 9 s on 4 vCPUs (Intel Xeon).", "Our DFT code, r²SCAN single point, 2 runs (20 atoms): 16 s (96 k-points) and 25 s (24 k-points, spin-polarised) on 4 vCPUs.", "Our DFT code, r²SCAN relaxation (20 atoms, 24 k-points, 6 steps): 18 s on 4 vCPUs (Intel Xeon 6975P-C).", "Our DFT code, r²SCAN single point with band energies, 2 runs (20 atoms, 24 k-points): 12 s (bands at 25 k-points) and 80 s (bands at 57 k-points) on 4 vCPUs (Intel Xeon).", "Together these used 11 vCPU-minutes."]}}